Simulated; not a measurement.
{"what": "One Xe atom of 4 eV hits bare Pt(111), at 45° from the normal, as an ion from a plasma would", "aimed_at": "point 12 of an evenly scattered sequence, travelling at 215° from the x axis", "series": "Other records change one of the energy, the projectile, the angle, the aim and the surface.", "method": "Born–Oppenheimer dynamics on r²SCAN forces from plane-wave PAW DFT in VASP, at a cutoff of 400 eV, with the PAW files Pt and Xe_GW, the Γ point, Gaussian smearing of 0.2 eV and no dipole correction. Our script moved the atoms by velocity Verlet, with a varying time step. The slab was relaxed in r²SCAN, to forces of 0.02 eV/Å, and starts at rest, with no thermal or zero-point motion. The Xe arrives as a neutral atom with 4 eV far from the surface, and stands for an ion that has been neutralised on its way in. The atoms at the slab's back are on weak springs, with friction and a mass of at least 16 daltons, so that they take up the shock as a deep solid would. Atoms over 5.5 Å to the side of the first contact have a weaker friction, which takes up what would have spread sideways, unless the projectile has touched them or they're off their sites. Spin-polarised states are tried as atoms come loose, but only for H and for those with two or more unpaired electrons when free, and not always for fast ones, which can be taken out from 1 Å beyond a bond's length. If a trial's state is lower, and the atom or group that gains the moment is loose, that gets the difference back as motion, having been pulled back by too high a state. Otherwise the difference is lost. Whatever comes clear of the slab is taken out of the cell, and its energy is corrected for the rest of its way by calculating it and the slab apart. The run ends 60 fs after the last atom had 1 eV or was on its way out, or at a limit of time or steps. It goes on for up to 510 fs after the hardest collision while a halogen, or a projectile heavier than He, is driven in and most of the energy is potential, since it may then rebound. If a bond has changed, an atom other than H is over 2 Å from its place, or the slab has gained or lost an atom, it's then relaxed with its back held, which is a sudden quench.", "surface": "The slab was cut from the bulk crystal, with 5 atomic layers. The lowest 2 are held at the bulk's places. For this impact it was repeated sideways, to 2.33 times the area. The cell is Pt₁₄₀, over 187 Å², and 9.0 Å thick. Here only 28 atoms count as its back, and the rest are free.", "known_errors": "This is one trajectory, and no yield or mean. The first collision changes smoothly with the aim and the energy, but what leaves and what damage stays can change wholly with a shift of a few tenths of an Å, as a real surface's vibrations would bring. The surface is undamaged, where one under a plasma is soon disordered. The electrons stay in their ground state, so an ion's neutralisation energy and any heating of the electrons are left out. The usual cells' sizes and frictions were tested with the learned potential NEP89 and a ZBL repulsion, on 780 impacts of Ar at 25 to 75 eV on 13 surfaces, against cells of about 800 to 1,500 atoms, which for the amorphous ones were wider but no deeper. The projectile's fate was the same in 97%, and the energy that it kept differed by a mean 0.4% of the impact's. Where either cell lost an atom off its top, both lost as many in about 70%. The counts of broken bonds differed by 28% of their mean. In r²SCAN this method passed our check against measured scattering and trapping of noble gases on Pt and W, which doesn't test damage or sputtering. For Xe of 4 to 14 eV on Pt(111), the 89 of 96 trajectories that left at the measured angles lost a mean 47% of their energy, against 53% measured at 800 K (Rettner, Barker and Bethune, Phys. Rev. Lett. 67, 2183 (1991), read off a later replot). Their mean error was 11% of the loss, and 34% of its larger changes, of which 94% had the right sign. That met the mark that we had set beforehand. Of He atoms of 8, 15 and 25 eV on W(100), in a narrower cell of 64 atoms with the c(2×2) reconstruction, 0 of 32, 4 of 32, 9 of 32 weren't reflected, which a thin slab and a short run overstate, against 1%, 6%, 20% measured (van Gorkum and Kornelsen, Radiat. Eff. 52, 25 (1980)). That met the mark that we had set beforehand.", "depths": "Depths count down from the host's top, which is the highest atom of its own elements in the slab at rest, outside any loose molecule, and are negative above that. Bonds are judged by distance.", "first_atoms_near_the_line_of_flight_in_r²SCAN": [{"atom": "Pt", "depth_Å": 0.0, "off_the_line_by_Å": 1.37, "bonded_to": "9 Pt", "its_shortest_bond_Å": 2.77, "Bader_charge_e": -0.05}, {"atom": "Pt", "depth_Å": 0.0, "off_the_line_by_Å": 0.74, "bonded_to": "9 Pt", "its_shortest_bond_Å": 2.77, "Bader_charge_e": -0.05}, {"atom": "Pt", "depth_Å": 2.33, "off_the_line_by_Å": 1.69, "bonded_to": "12 Pt", "its_shortest_bond_Å": 2.77, "Bader_charge_e": 0.04}, {"atom": "Pt", "depth_Å": 2.33, "off_the_line_by_Å": 0.96, "bonded_to": "12 Pt", "its_shortest_bond_Å": 2.77, "Bader_charge_e": 0.04}], "outcome_in_r²SCAN": "The Xe is reflected, and keeps 2.49 eV (62.2% of its energy). Nothing else leaves within 448 fs. No bond is left broken or new.", "the_trajectory_in_r²SCAN": {"fs": 448, "steps": 80, "the_projectile's_greatest_depth_Å": -2.11, "its_closest_approaches_Å": {"Pt": 2.27}, "what_came_clear": [{"what": "Xe", "through": "the top", "clear_after_fs": 388, "kinetic_energy_far_away_eV": 2.49, "degrees_from_the_normal": 58, "turned_by_degrees": 78, "cost_of_the_rest_of_its_way_when_taken_out_eV": 0.05}], "greatest_kinetic_energy_of_one_of_the_slab's_atoms_eV": {"Pt": {"in_the_trajectory": 0.76, "from_a_head-on_collision_of_two_free_atoms": 3.85}}, "where_the_energy_is_at_the_end_eV": {"the_motion_of_all_that_left": 2.49, "the_motion_of_all_that_stayed": 0.54, "potential_energy": 0.66, "taken_up_by_friction": 0.31, "lost_by_the_total's_error": 0.0}, "some_steps": {"columns": ["fs", "the projectile's depth, Å", "its kinetic energy, eV", "its nearest atom, Å", "the slab's kinetic energy, eV", "the potential energy, eV"], "rows": [[1.3, -4.39, 4.06, "Pt 4.46", 0.0, -0.06], [27.2, -3.93, 4.09, "Pt 4.05", 0.0, -0.09], [53.7, -3.47, 4.11, "Pt 3.71", 0.0, -0.11], [80.2, -3.0, 4.03, "Pt 3.30", 0.0, -0.03], [107.3, -2.55, 3.71, "Pt 2.73", 0.01, 0.27], [136.3, -2.18, 2.38, "Pt 2.29", 0.18, 1.44], [142.3, -2.14, 2.05, "Pt 2.27", 0.32, 1.63], [172.3, -2.18, 2.09, "Pt 2.56", 0.87, 1.02], [244.3, -2.87, 2.59, "Pt 3.30", 0.53, 0.86], [280.3, -3.27, 2.62, "Pt 3.52", 0.56, 0.78], [316.3, -3.67, 2.59, "Pt 3.87", 0.72, 0.62], [388.3, -4.45, 2.54, "Pt 4.78", 0.68, 0.6], [430.3, null, null, null, 0.58, 0.66]]}}, "the_hardest_collision": {"about": "The step with the greatest force on the projectile, before anything had left. Its potential energy counts from the slab at rest and the projectile far away, and is a single point in each method on r²SCAN's structures. ", "fs": 142.3, "depth_Å": -2.14, "nearest_atom": "Pt", "distance_Å": 2.27, "r²SCAN_force_eV_per_Å": 7.4, "the_projectile's_kinetic_energy_eV": 2.05, "potential_energy_eV": {"r²SCAN": 1.63, "r²SCAN+rVV10": 1.32, "PBEsol": 1.22, "RPBE": 2.35}, "the_methods'_spread": "1.13 eV, which is 28% of the impact's energy", "potential_energy_in_tests_eV": {"r²SCAN with a cutoff of 600 eV": 1.63}}, "starting_structure": {"about": "36 atoms at and beneath the first contact, relaxed in r²SCAN. All places are in Cartesian Å, with x and y from the aim, and z from the host's top. The line of flight crosses x = y = 0 at z = 2.00.", "cell": [[14.422, 2.776, 0.0], [-9.615, 11.102, 0.0], [0.0, 0.0, 23.0]], "atoms": ["Pt 0.13 -0.55 0.00", "Pt 2.53 -1.93 0.00", "Pt -2.28 0.84 0.00", "Pt 2.53 3.62 0.00", "Pt 0.13 -3.32 0.00", "Pt -2.28 3.62 0.00", "Pt 4.93 2.23 0.00", "Pt 2.53 -4.71 0.00", "Pt -4.68 2.23 0.00", "Pt 2.53 0.84 0.00", "Pt 0.13 2.23 0.00", "Pt -2.28 -1.93 0.00", "Pt 4.93 -0.55 0.00", "Pt 0.13 5.01 0.00", "Pt -4.68 -0.55 0.00", "Pt 4.93 -3.32 0.00", "Pt 1.73 -0.54 -2.33", "Pt -0.67 0.85 -2.33", "Pt 1.73 2.23 -2.33", "Pt -0.67 -1.93 -2.33", "Pt 4.14 0.85 -2.33", "Pt -0.67 3.62 -2.33", "Pt 1.73 -3.32 -2.33", "Pt -3.08 -0.54 -2.33", "Pt 4.13 -1.93 -2.33", "Pt -3.08 2.23 -2.33", "Pt 4.13 3.62 -2.33", "Pt 1.73 5.01 -2.33", "Pt -0.67 -4.71 -2.33", "Pt 0.93 0.85 -4.62", "Pt 0.93 -1.93 -4.62", "Pt -1.47 -0.54 -4.62", "Pt 3.33 -0.54 -4.62", "Pt -1.48 2.23 -4.62", "Pt 3.33 2.24 -4.62", "Pt 0.93 3.62 -4.62"]}, "run_times": ["r²SCAN relaxation in VASP (140 atoms): 4,048 s on 32 vCPUs (AMD EPYC).", "single points of a free atom or molecule in VASP, in several spin states (r²SCAN), 2 runs (1 atoms): 43 to 139 s each on 16 vCPUs (AMD EPYC).", "a leg of a r²SCAN trajectory in VASP (141 atoms): 9,281 s on 32 vCPUs (AMD EPYC).", "single points in VASP (r²SCAN, r²SCAN+rVV10, PBEsol, RPBE), 2 runs (140 to 141 atoms): 1,139 to 1,312 s each on 32 vCPUs (AMD EPYC, Intel Xeon).", "single points of a free atom or molecule in VASP, in several spin states (r²SCAN, r²SCAN+rVV10, PBEsol, RPBE) (1 atoms): 111 s on 16 vCPUs (AMD EPYC).", "r²SCAN single point in VASP, with Bader's charges by critic2 (140 atoms): 1,088 s on 32 vCPUs (Intel Xeon).", "single point in VASP (r²SCAN), 2 runs (140 to 141 atoms): 1,233 to 1,710 s each on 32 vCPUs (AMD EPYC)."]}